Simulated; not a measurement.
{"formula": "NiSn(BO3)2", "space_group": "R-3", "property": "band gap and magnetic moments under pressure", "method": {"name": "r²SCAN+U (U = 2.4 eV on Ni), from cells of slightly less and more volume with the shape and atoms relaxed, at 0 K", "program": "dft", "known_error": "In our tests of r²SCAN on nine mostly stiff crystals without moments, the gap's dE/d ln V was on average 1.0 eV from the measured one and its dE/dP 7 meV per GPa, though a soft crystal's error per GPa can be many times that, and those tests say nothing of a magnet's slopes."}, "notes": ["The slopes leave out spin–orbit coupling, which can change them.", "The remaining notes are on the crystal's structure and ground state.", "In our tests on oxides of divalent Mn or Ni, the gap in r²SCAN with a U was mostly too narrow, by up to 1.8 eV.", "r²SCAN+U can choose the wrong magnetic order, or give one to a crystal that really has none."], "caution": "The crystal's structure or ground state is in some doubt; see the notes after the results.", "structure": {"cell": {"a": 4.707, "c": 14.809}, "sites": [["Ni", "3a", 0, 0, 0], ["Sn", "3b", 0, 0, 0.5], ["B", "6c", 0, 0, 0.2495], ["O", "18f", -0.0016, 0.2915, 0.7509]], "relaxed_in": "r²SCAN+U (U = 2.4 eV on Ni)", "starting_structure": "a calculated one from the Open Quantum Materials Database"}, "values": {"gap_slope_with_pressure_meV_per_GPa": 34.6, "gap_slope_with_log_volume_eV": -5.87, "least_direct_gap_slope_with_log_volume_eV": -3.91, "log_moment_slope_with_log_volume": -0.03, "hydrostatic_bulk_modulus_GPa": 170}, "ground_state": {"method": "r²SCAN+U", "program": "dft", "energy_above_hull_meV_per_atom": 0, "band_gap_eV": 3.97, "band_gap_with_spin_orbit_eV": 3.97, "magnetic_order": "ferromagnetic", "kind_of_order_is_decided_in_this_method": false}, "notes_on_the_results": {"notes": ["With 2% less and more volume (steps of 0.02 in ln V), and the shape and atoms relaxed, in the same magnetic order, the pressure changes by +3.56 and −3.22 GPa, which is a bulk modulus of 170 GPa. Each 1% of volume changes a by 0.22% and c by 0.55%.", "The r²SCAN+U gap changes by +117 meV when squeezed and by −118 meV when stretched, so dE/d ln V is −5.87 eV and dE/dP is 34.6 meV per GPa.", "The least direct gap changes by +78 meV when squeezed and by −78 meV when stretched, so its dE/d ln V is −3.91 eV and its dE/dP is 23.1 meV per GPa.", "The integral of the spin density's size, which is 0.21 μB per atom, changes by +0.05% when squeezed and by −0.05% when stretched, so d ln m/d ln V is −0.03. The net moment doesn't change.", "The remaining notes are on the crystal's structure and ground state.", "The magnetic order is undecided, since the lowest states are too close to rank with confidence.", "The gap depends on the order: in r²SCAN+U and on the same k-points, another state, with opposed spins and no net moment, has a gap that is 0.15 eV wider."]}, "run_times": {"this_property": ["r²SCAN+U relaxation in a fixed cell, 5 runs (10 atoms, 448 k-points, spin-polarised): from 11 s (2 steps) to 16 s (5 steps) on 16 vCPUs (AMD EPYC), summing to 68 s.", "r²SCAN+U single point with band energies, 3 runs (10 atoms, 448 k-points, bands at 37 k-points, spin-polarised): 7 to 9 s each on 16 vCPUs (AMD EPYC), summing to 24 s.", "Together these used 25 vCPU-minutes."]}}